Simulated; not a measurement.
{"formula": "C28H32B2N8O2S4U", "space_group": "P-1", "property": "band gap", "method": {"name": "HSE06, without phonons or spin–orbit coupling, but for the values that name the coupling", "program": "dft", "known_error": ""}, "notes": ["The change that spin–orbit coupling makes to the gap is from HSE06 made self-consistent with it.", "Coordinates of k are in the reciprocal axes of the conventional cell."], "structure": {"cell": {"a": 7.455, "b": 8.505, "c": 13.089, "alpha": 83.58, "beta": 79.43, "gamma": 79.69}, "sites": [["N", "2i", 0.1146, 0.9873, 0.3004], ["N", "2i", 0.1586, 0.8669, 0.7015], ["N", "2i", 0.2824, 0.5361, 0.9769], ["N", "2i", 0.3272, 0.6614, 0.8213], ["H", "2i", 0.1217, 0.6808, 0.6133], ["H", "2i", 0.1184, 0.5577, 0.1246], ["H", "2i", 0.1372, 0.5637, 0.4447], ["H", "2i", 0.1406, 0.3999, 0.615], ["H", "2i", 0.2249, 0.1368, 0.3871], ["H", "2i", 0.2408, 0.3121, 0.934], ["H", "2i", 0.248, 0.786, 0.2258], ["H", "2i", 0.2723, 0.373, 0.1069], ["H", "2i", 0.2977, 0.7918, 0.3535], ["H", "2i", 0.296, 0.469, 0.736], ["H", "2i", 0.3589, 0.5517, 0.1199], ["H", "2i", 0.3644, 0.4832, 0.2918], ["H", "2i", 0.3955, 0.9172, 0.2471], ["H", "2i", 0.3853, 0.1662, 0.6305], ["H", "2i", 0.3785, 0.9086, 0.5217], ["H", "2i", 0.4178, 0.8972, 0.7582], ["U", "1a", 0, 0, 0], ["B", "2i", 0.3548, 0.7928, 0.7285], ["C", "2i", 0.049, 1.0029, 0.7333], ["C", "2i", 0.0608, 0.7913, 0.6476], ["C", "2i", 0.1088, 0.1189, 0.3539], ["C", "2i", 0.2426, 0.4591, 0.4523], ["C", "2i", 0.2453, 0.3692, 0.5477], ["C", "2i", 0.2563, 0.5024, 0.0894], ["C", "2i", 0.2742, 0.8623, 0.2809], ["C", "2i", 0.2663, 0.4316, 0.9075], ["C", "2i", 0.2934, 0.5101, 0.8112], ["C", "2i", 0.3192, 0.6764, 0.9239], ["C", "2i", 0.3733, 0.4136, 0.3659], ["C", "2i", 0.3832, 0.2372, 0.5564], ["C", "2i", 0.4845, 0.8045, 0.53], ["C", "2i", 0.4877, 0.7202, 0.6282], ["O", "2i", 0.079, 0.1567, 0.0512], ["S", "2i", 0.1015, 0.1434, 0.8032], ["S", "2i", 0.3563, 0.8375, 0.9812]], "relaxed_in": "r²SCAN+rVV10", "starting_structure": "a measured one from the Crystallography Open Database"}, "values": {"band_gap_eV": 2.74, "gap_type": "direct", "valence_top_at": "Γ", "conduction_bottom_at": "Γ", "least_direct_gap_eV": 2.74, "band_gap_with_spin_orbit_eV": 2.53, "least_direct_gap_with_spin_orbit_eV": 2.53}, "ground_state": {"method": "r²SCAN+rVV10", "program": "dft", "energy_above_hull_meV_per_atom": 216, "band_gap_eV": 1.53, "band_gap_with_spin_orbit_eV": 1.39, "magnetic_order": "none"}, "notes_on_the_results": {"notes": ["The conduction bands are as low at the zone-boundary point k = (0, 0, 0.5), to within 0.01 eV."]}, "run_times": {"this_property": ["HSE06 single point with band energies, 2 runs (77 atoms): 2.8 min (6 k-points, bands at 1 k-point) and 10 min (12 k-points, bands at 6 k-points) on 32 vCPUs (Intel Xeon).", "HSE06+SOC single point with band energies (77 atoms, 6 k-points, bands at 1 k-point): 15 min on 32 vCPUs (Intel Xeon).", "Together these used 15 vCPU-hours."]}}